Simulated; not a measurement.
{"formula": "CaSnO3", "space_group": "R-3", "property": "infrared spectrum", "method": {"name": "r²SCAN, from the harmonic vibrations at Γ and the Born charges", "program": "dft", "known_error": "In our tests of r²SCAN on 200 measured infrared and Raman lines of 41 crystals, half of the frequencies were within 1.6% and nine in ten within 7%, soft ones worst, but no intensity was compared with a measurement."}, "notes": ["By symmetry, the optical modes are 5Ag + 5Eg, seen in Raman spectra alone; and 4Au + 4Eu, seen in infrared spectra alone.", "The lines are at their harmonic, transverse frequencies. Stability away from Γ wasn't calculated. Only some are described one by one, mostly the strongest. Intensities are areas, averaged over directions and for a mole of the formula as it's written. A relative one has the largest as 100, and is null where symmetry forbids the line. Brackets give the direction of the field that is absorbed. Only the main shares of the kinetic energy are given. A line with no motion named may still stretch bonds.", "The values leave out spin–orbit coupling.", "The remaining notes are on the crystal's structure and ground state.", "A real form can lie above another if it is made at high pressure or temperature. DFT can also misrank two forms, as r²SCAN puts rutile above anatase, and hcp Co above bcc.", "The gap in r²SCAN is typically 20 to 30% too narrow, by our tests."], "values": {"infrared_active_lines": 8, "strongest_line_cm-1": 440, "its_intensity_km_per_mol": 1091, "total_intensity_km_per_mol": 3327, "highest_polar_longitudinal_frequency_cm-1": 650, "lines": [{"frequency_cm-1": 158, "symmetry": "Ag", "relative_intensity": null, "raman_active": true, "kinetic_energy": "Sn 87%"}, {"frequency_cm-1": 209, "symmetry": "Eu (⊥ c)", "relative_intensity": 5, "raman_active": false, "kinetic_energy": "Ca 74%, Sn 24%"}, {"frequency_cm-1": 229, "symmetry": "Au (∥ c)", "relative_intensity": 28, "raman_active": false, "kinetic_energy": "Ca 57%, O 40%"}, {"frequency_cm-1": 305, "symmetry": "Eu (⊥ c)", "relative_intensity": 75, "raman_active": false, "kinetic_energy": "O 89%"}, {"frequency_cm-1": 440, "symmetry": "Eu (⊥ c)", "relative_intensity": 100, "raman_active": false, "kinetic_energy": "O 91%", "motion": "stretches Sn–O"}, {"frequency_cm-1": 459, "symmetry": "Au (∥ c)", "relative_intensity": 58, "raman_active": false, "kinetic_energy": "O 81%, Sn 19%", "motion": "stretches Sn–O"}, {"frequency_cm-1": 506, "symmetry": "Eu (⊥ c)", "relative_intensity": 36, "raman_active": false, "kinetic_energy": "O 95%", "motion": "stretches Sn–O"}, {"frequency_cm-1": 598, "symmetry": "Au (∥ c)", "relative_intensity": 3, "raman_active": false, "kinetic_energy": "O 100%", "motion": "stretches Sn–O"}, {"frequency_cm-1": 624, "symmetry": "Ag", "relative_intensity": null, "raman_active": true, "kinetic_energy": "O 100%", "motion": "stretches Sn–O"}], "all_absorbing_lines_cm-1": [209, 229, 305, 336, 440, 459, 506, 598], "their_relative_intensities": [5, 28, 75, 0, 100, 58, 36, 3]}, "structure": {"cell": {"a": 5.502, "c": 15.302}, "sites": [["Ca", "6c", 0, 0, 0.1376], ["Sn", "6c", 0, 0, 0.3456], ["O", "18f", 0.0196, 0.3885, 0.924]], "relaxed_in": "r²SCAN", "starting_structure": "a measured one from the Crystallography Open Database"}, "ground_state": {"method": "r²SCAN", "program": "dft", "energy_above_hull_meV_per_atom": 13, "magnetic_order": "none"}, "notes_on_the_results": {"notes": ["The Born charges, as means over directions and each element's atoms, are 2.48 for Ca, 3.82 for Sn and −2.10 for O.", "The remaining notes are on the crystal's structure and ground state.", "The crystal lies 13 meV per atom above another structure of this formula, a measured one (COD 9015404) in space group Pnma."]}, "run_times": {"this_property": ["r²SCAN DFPT Γ-point phonons, permittivity and Born charges with their ground state (10 atoms, 4×4×4 k-mesh, 4×4×4 k-mesh for the field's response in a reduced basis): 3.0 min on 16 vCPUs (AMD EPYC)."]}}